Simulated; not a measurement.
{"formula": "GdCd4O(BO3)3", "space_group": "Cm", "property": "relaxed structure and formation energy", "method": {"name": "r²SCAN", "program": "dft", "known_error": "On oxides and halides in our tests, it missed measured formation enthalpies by 0.07 eV per atom and volumes by 1% on average. Its competing phases and elements may have used any of our builds. Put on one zero, their energies agreed within 0.13 meV per atom in nine of ten, but about one magnetic run in fifty ended in another state."}, "notes": ["A learned potential took the relaxation's first steps, and DFT finished it. No distortion of lower symmetry was looked for, except any that an order of spins or orbitals brings, so the crystal may be unstable against one.", "The hull is built from a list of measured and predicted phases of these elements, in the same method. Most of those were relaxed by a learned potential and then loosely by DFT, which in a few left the potential's cell as it was.", "A label such as Cd1 counts that element's sites, in the structure's order.", "Our list of phases has no other structure of this formula, so none was compared.", "Its gap is called direct or indirect in the zone of the magnetic cell, which is twice as large as the crystal's primitive cell and folds its bands.", "The gap in r²SCAN is typically 20 to 30% too narrow, by our tests.", "r²SCAN can choose the wrong magnetic order, or give one to a crystal that really has none."], "values": {"formation_energy_eV_per_atom": -2.227, "energy_above_hull_meV_per_atom": 6, "cohesive_energy_eV_per_atom": 5.3, "band_gap_eV": 2.63, "gap_is_direct": false, "least_direct_gap_eV": 2.72, "density_g_per_cm3": 6.13, "volume_Å3_per_atom": 12.03, "magnetic_order": "antiferromagnetic", "kind_of_order_is_decided_in_this_method": true, "net_moment_μB_per_formula_unit": 0.0, "dimensions_of_bonding": 3, "is_polar": true, "nearest_neighbours_Å": {"B–O": 1.37, "Cd–O": 2.25, "Gd–O": 2.25}, "neighbours": {"Gd": "6 O at 2.25 to 2.38 Å [GdO₆ octahedron, angles 75 to 104°; 2 more O at 3.17 Å]", "Cd1": "6 O at 2.25 to 2.35 Å [CdO₆ octahedron, angles 79 to 102°]", "Cd2": "7 O (5 at 2.28 to 2.39 and 2 at 2.71 to 2.77 Å) [1 more O at 2.94 Å]", "B1 and B2": "3 O at 1.37 to 1.39 Å", "O1": "1 B at 1.37 Å and 2 Gd at 2.32 and 2.38 Å", "O2": "2 Gd at 2.25 and 2.26 Å and 2 Cd at 2.25 Å", "O3": "1 B at 1.39 Å, 2 Cd at 2.30 and 2.31 Å and 1 Gd at 2.38 Å", "O4 and O5": "1 B at 1.38 Å and 3 Cd at 2.28 to 2.39 Å", "O6": "1 B at 1.37 Å and 4 Cd (2 at 2.28 to 2.32 and 2 at 2.71 to 2.77 Å)"}, "shortest_distances_of_other_pairs_Å": {"Cd–B": 2.74, "Cd–Cd": 3.46, "Gd–Gd": 3.53, "Gd–Cd": 3.72}, "lowest_mixture_of_other_formulas": [{"formula": "Cd3(BO3)2", "space_group": "Pnnm", "share_of_atoms": 0.611, "formation_energy_eV_per_atom": -1.921, "structure_is_from": "the Materials Project"}, {"formula": "GdBO3", "space_group": "C2/c", "share_of_atoms": 0.278, "formation_energy_eV_per_atom": -3.31, "structure_is_from": "the Materials Project"}, {"formula": "CdO", "space_group": "Fm-3m", "share_of_atoms": 0.111, "formation_energy_eV_per_atom": -1.257, "structure_is_from": "the Materials Project"}], "energy_above_that_mixture_meV_per_atom": 6}, "measured": ["Measured at an unlisted temperature: a = 7.992 Å, b = 15.777 Å, c = 3.494 Å and β = 100.22° (Zou et al., Journal of Materials Chemistry, 2012; COD 7208618). The relaxed volume is 0.1% smaller. In the measured cell, the relaxed fractional coordinates put every atom within 0.10 Å of its measured place.", "Measured: volume 12.04 Å³/atom (293 K, diffraction)."], "structure": {"cell": {"a": 7.934, "b": 15.711, "c": 3.528, "beta": 100.12}, "sites": [["Gd", "2a", 0.0018, 0, -0.0058], ["Cd", "4b", 0.1435, 0.3874, 0.336], ["Cd", "4b", 0.2677, 0.1842, 0.6394], ["B", "2a", 0.3752, 0, 0.7082], ["B", "4b", 0.4579, 0.3036, 0.091], ["O", "2a", 0.2011, 0, 0.5849], ["O", "2a", 0.8224, 0, 0.4209], ["O", "4b", 0.0968, 0.1435, 0.0736], ["O", "4b", 0.298, 0.3255, 0.8963], ["O", "4b", 0.4614, 0.0764, 0.7691], ["O", "4b", 0.4797, 0.232, 0.3158]], "relaxed_in": "r²SCAN", "before_relaxation": {"source": "a measured one from the Crystallography Open Database", "space_group": "Cm", "cell": {"a": 7.992, "b": 15.777, "c": 3.494, "beta": 100.22}, "sites": [["Gd", "2a", 0, 0, 0], ["Cd", "4b", 0.1487, 0.3878, 0.3389], ["Cd", "4b", 0.2664, 0.1782, 0.6449], ["B", "2a", 0.3818, 0, 0.7086], ["B", "4b", 0.4558, 0.3014, 0.0906], ["O", "2a", 0.2108, 0, 0.5966], ["O", "2a", 0.8248, 0, 0.4146], ["O", "4b", 0.094, 0.1472, 0.0786], ["O", "4b", 0.2939, 0.3209, 0.8846], ["O", "4b", 0.4627, 0.0771, 0.7616], ["O", "4b", 0.4752, 0.2303, 0.2996]]}}, "notes_on_the_results": {"notes": ["Through its 6 O, Gd shares edges with 2 Gd, and corners with 8 Cd and 4 B. Through its 6 O, Cd1 shares edges with 5 Cd, and corners with 2 Gd, 2 Cd (Cd–O–Cd 103 to 127°) and 5 B. Through its 7 O, Cd2 shares edges with 5 Cd and 2 B, and corners with 2 Gd, 5 Cd and 3 B. Through its 3 O, B1 shares corners with 2 Gd and 6 Cd. Through its 3 O, B2 shares edges with 2 Cd, and corners with 1 Gd and 5 Cd.", "The formation energy is relative to ferromagnetic hcp Gd, hcp Cd, α-rhombohedral B and O₂ molecules.", "The relaxed crystal is itself among the listed phases, and the Materials Project or the COD lists a sample in its space group."]}, "run_times": {"relaxation_and_ground_state": ["r²SCAN single point, 6 runs (18 atoms, spin-polarised): from 20 s (48 k-points) to 34 s (64 k-points, light settings) on 4 vCPUs (AMD EPYC), summing to 2.7 min.", "r²SCAN single point, 9 runs (spin-polarised): from 13 s (18 atoms, 84 k-points, light settings) to 34 s (36 atoms, 96 k-points) on 16 vCPUs (AMD EPYC), summing to 3.3 min.", "r²SCAN relaxation (18 atoms, 48 k-points, spin-polarised, 6 steps): 37 s on 16 vCPUs (AMD EPYC).", "r²SCAN single point with band energies, 3 runs (36 atoms, 96 k-points, spin-polarised): from 43 s (bands at 15 k-points) to 65 s (bands at 80 k-points) on 16 vCPUs, summing to 2.5 min.", "Together these used 1.9 vCPU-hours."]}}